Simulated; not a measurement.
{"formula": "Tl4CePu3S8", "space_group": "R-3m", "property": "band gap", "method": {"name": "HSE06, without phonons or spin–orbit coupling", "program": "dft", "known_error": "We have no test on such magnets, and in our tests on four magnetic dioxides of actinides HSE06 missed the measured gap by 0.3 eV on average."}, "notes": ["Whether the gap is direct is left open, since the calculated cell is nearly 4 copies of a smaller one, whose bands it folds together.", "Spin–orbit coupling, which is left out, may narrow this gap.", "In our tests on 202 insulators with thallium, it took 0.15 eV off the gap in the median, and up to 1.0.", "HSE06 with spin–orbit coupling isn't set up here for magnets.", "The remaining notes are on the crystal's structure and ground state.", "r²SCAN leaves the 4f electron of trivalent Ce at the Fermi level, which can make an insulator a metal. A partly filled 4f shell has several states in r²SCAN, and a calculation can end in one that is up to 0.1 eV per atom above the lowest.", "A partly filled 5f shell has several states in r²SCAN, and a calculation can end in one that is up to 0.1 eV per atom above the lowest, with another gap and another ranking of the magnetic orders.", "r²SCAN puts the filled 5f levels of plutonium too high and the empty ones too low, so the real gap may be much wider than r²SCAN's.", "r²SCAN+rVV10 can choose the wrong magnetic order, or give one to a crystal that really has none."], "caution": "Some of these results are doubtful; see the notes after them.", "structure": {"cell": {"a": 8.258, "c": 22.102}, "sites": [["Tl", "3a", 0, 0, 0], ["Tl", "9e", 0.5, 0, 0], ["Ce", "3b", 0, 0, 0.5], ["Pu", "9d", 0.5, 0, 0.5], ["S", "6c", 0, 0, 0.2333], ["S", "18h", 0.1649, 0.8351, 0.0988]], "relaxed_in": "r²SCAN+rVV10", "starting_structure": "a calculated one from the Alexandria database"}, "values": {"band_gap_eV": 2.36, "gap_type": null, "least_direct_gap_eV": null, "band_gap_with_spin_orbit_eV": null}, "ground_state": {"method": "r²SCAN+rVV10", "program": "dft", "energy_above_hull_meV_per_atom": 0, "band_gap_eV": 0.32, "magnetic_order": "ferromagnetic", "kind_of_order_is_decided_in_this_method": false}, "notes_on_the_results": {"notes": ["HSE06's state is the lower of two that were found with the d or f orbitals filled differently, by 70 meV per atom.", "The remaining notes are on the crystal's structure and ground state.", "The ground state's moments on plutonium are the spins alone, without the orbital moments that spin–orbit coupling brings. The real moments on plutonium, and their order, may be quite different, or they may vanish.", "The magnetic order is undecided, since the lowest states are too close to rank with confidence."]}, "run_times": {"this_property": ["HSE06 single point with band energies, 2 runs (16 atoms, 16 k-points, bands at 3 k-points, spin-polarised): 2.5 to 8.0 min each on 16 vCPUs.", "PBEsol+U single point, 6 runs (16 atoms, 9 k-points, spin-polarised): 9 s to 5.1 min each on 4 vCPUs, summing to 16 min.", "PBEsol+U search for the lowest filling of the orbitals (16 atoms, 9 k-points, spin-polarised, light settings): 2.2 min on 4 vCPUs (Intel Xeon).", "Together these used 4.0 vCPU-hours."]}}